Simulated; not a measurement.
{"formula": "C9H8N2O", "space_group": "P2_1", "property": "effective masses", "method": {"name": "r²SCAN+rVV10 without spin–orbit coupling or phonons, as the bare bands' conductivity masses, averaged over each edge's carriers at 300 K", "program": "The DFT code and BoltzTraP2 26.3.1"}, "notes": ["A carrier's mass is the harmonic mean over directions.", "The distance to the next band is the least at one k-point, among the states within 0.1 eV of the edge.", "Coordinates of k are in the reciprocal axes of the conventional cell.", "The remaining notes are on the crystal's structure and ground state.", "In a crystal of molecules, the gap in r²SCAN+rVV10 was typically 35 to 45% narrower than by G₀W₀ in our tests."], "structure": {"cell": {"a": 3.761, "b": 13.458, "c": 6.95, "beta": 97.07}, "sites": [["C", "2a", -0.007, 0, 0.3802], ["C", "2a", 0.0313, 0.3989, 0.5673], ["C", "2a", 0.0536, 0.8241, 0.3122], ["C", "2a", 0.1919, 0.2012, 0.264], ["C", "2a", 0.2234, 0.9333, 0.0891], ["C", "2a", 0.237, 0.1113, 0.1433], ["C", "2a", 0.3576, 0.9497, 0.9112], ["C", "2a", 0.3756, 0.1236, 0.9714], ["C", "2a", 0.434, 0.0429, 0.8516], ["H", "2a", 0.0862, 0.7141, 0.7156], ["H", "2a", 0.0237, 0.7466, 0.3526], ["H", "2a", 0.1403, 0.3841, 0.4334], ["H", "2a", 0.3452, 0.1948, 0.4072], ["H", "2a", 0.286, 0.2642, 0.1861], ["H", "2a", 0.3981, 0.884, 0.8271], ["H", "2a", 0.4547, 0.5545, 0.2835], ["H", "2a", 0.4478, 0.1982, 0.9322], ["O", "2a", 0.1135, 0.5707, 0.531], ["N", "2a", 0.1554, 0.016, 0.2024], ["N", "2a", 0.1705, 0.8396, 0.1412]], "relaxed_in": "r²SCAN+rVV10", "starting_structure": "a measured one from the Crystallography Open Database"}, "values": {"electron_mass_mₑ": 5.7, "electron_masses_by_direction_mₑ": {"at 20° from [10−1]": 3.8, "along b": 5.5, "at 13° from [101]": 13}, "electron_density_of_states_mass_mₑ": 7.4, "effective_density_of_conduction_states_at_300_K_per_cm3": 5e+20, "conduction_bottom_at": "near k = (0.06, 0, −0.34)", "distance_to_the_next_conduction_band_eV": 0.0, "hole_mass_mₑ": 5.4, "hole_masses_by_direction_mₑ": {"at 6° from a": 2.6, "at 6° from the normal to the ab plane": 10, "along b": 14}, "hole_density_of_states_mass_mₑ": 7.0, "effective_density_of_valence_states_at_300_K_per_cm3": 4.7e+20, "valence_top_at": "Γ", "distance_to_the_next_valence_band_eV": 0.0}, "ground_state": {"method": "r²SCAN+rVV10", "program": "dft", "energy_above_hull_meV_per_atom": 211, "magnetic_order": "none"}, "notes_on_the_results": {"on_the_method": {"known_error": "We have no test on crystals of molecules or on bands as narrow as its electrons' and holes', whose masses depend strongly on the functional, and whose real carriers often hop as small polarons."}}, "run_times": {"this_property": ["r²SCAN+rVV10 single point with band energies, 6 runs (40 atoms, 36 k-points): from 9 s (bands at 2 k-points) to 52 s (bands at 320 k-points) on 16 vCPUs, summing to 3.4 min.", "BoltzTraP2, band interpolation and Boltzmann transport (40 atoms, 6 bands, 474 irreducible k-points): 5 s on 4 vCPUs (AMD EPYC).", "Together these used 54 vCPU-minutes."]}}